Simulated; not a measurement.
{"formula": "LiNiPdO4", "space_group": "Imma", "property": "effective masses", "method": {"name": "r²SCAN+U without spin–orbit coupling or phonons, as the bare bands' conductivity masses, averaged over each edge's carriers at 300 K", "program": "The DFT code and BoltzTraP2 26.3.1", "known_error": "We have no test on magnets, whose masses depend strongly on the functional and the U."}, "notes": ["A carrier's mass is the harmonic mean over directions.", "The distance to the next band is the least at one k-point, among the states within 0.1 eV of the edge.", "A density-of-states mass is that of one band with both spins which would hold as many carriers.", "The moments are held in their order, which a real crystal may have lost at 300 K. Another order, even of nearly the same energy, can halve or double a heavy mass.", "These masses can depend strongly on the U, and with the same U two codes differed by a quarter in one of our tests. Real carriers in such a crystal may hop as small polarons, which are left out.", "Coordinates of k are in the reciprocal axes of the conventional cell.", "The remaining notes are on the crystal's structure and ground state.", "In our tests on oxides, the gap in r²SCAN with a U missed measured ones by 0.5 eV on average, and was about as often too wide as too narrow.", "r²SCAN+U can choose the wrong magnetic order, or give one to a crystal that really has none."], "caution": "Some of these results are doubtful; see the notes after them.", "structure": {"cell": {"a": 5.638, "b": 5.969, "c": 8.535}, "sites": [["Li", "4e", 0, 0.25, 0.6391], ["Ni", "4c", 0.25, 0.25, 0.25], ["Pd", "4a", 0, 0, 0], ["O", "8h", 0, 0.0366, 0.2326], ["O", "8i", 0.2349, 0.25, 0.0042]], "relaxed_in": "r²SCAN+U (U = 2.4 eV on Ni)", "starting_structure": "a calculated one from the Alexandria database"}, "values": {"electron_mass_mₑ": 2.8, "electron_masses_by_direction_mₑ": {"along a": 1.5, "along b": 3.6, "along c": 6.9}, "electron_density_of_states_mass_mₑ": 4.8, "effective_density_of_conduction_states_at_300_K_per_cm3": 2.6e+20, "conduction_bottom_at": "near k = (0.5, 0.4, 0.5)", "distance_to_the_next_conduction_band_of_its_spin_eV": 0.0, "distance_to_the_conduction_bottom_of_the_other_spin_eV": 0.92, "hole_mass_mₑ": 2.3, "hole_masses_by_direction_mₑ": {"along c": 1.9, "along b": 1.9, "along a": 3.8}, "hole_density_of_states_mass_mₑ": 2.1, "effective_density_of_valence_states_at_300_K_per_cm3": 7.5e+19, "valence_top_at": "Γ", "distance_to_the_next_valence_band_of_its_spin_eV": 0.0, "distance_to_the_valence_top_of_the_other_spin_eV": 0.46}, "ground_state": {"method": "r²SCAN+U", "program": "dft", "energy_above_hull_meV_per_atom": 0, "magnetic_order": "ferromagnetic", "kind_of_order_is_decided_in_this_method": false}, "notes_on_the_results": {"notes": ["The gap of these bands, 0.45 eV, is well under HSE06's, 2.07, but HSE06 can overstate the gaps of such compounds, so either may be the nearer.", "The real crystal may be a metal, without these band edges.", "The remaining notes are on the crystal's structure and ground state.", "The magnetic order is undecided, since the lowest states are too close to rank with confidence.", "The gap depends on the order: in r²SCAN+U and on the same k-points, another state, with opposed spins and no net moment, has a gap that is 0.24 eV wider."]}, "run_times": {"this_property": ["r²SCAN+U single point with band energies, 7 runs (14 atoms, 384 k-points, spin-polarised): from 9 s (bands at 57 k-points) to 42 s (bands at 279 k-points) on 16 vCPUs, summing to 2.9 min.", "BoltzTraP2, band interpolation and Boltzmann transport (14 atoms, 5 bands, 622 irreducible k-points): 29 s on 4 vCPUs (AMD EPYC).", "Together these used 48 vCPU-minutes."]}}